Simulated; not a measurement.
{"formula": "C10H28Co2N2O18", "space_group": "P-1", "property": "altermagnetism and spin splitting", "method": {"name": "r²SCAN+U+rVV10 (U = 2.3 eV on Co)", "program": "dft", "known_error": "Its classing of a given order agreed with a second analysis for all 137 antiferromagnets in our tests, so it is as sure as the calculated order and structure."}, "notes": ["These values belong to the calculated collinear order, which may well not be the real one, and another order would have others.", "The remaining notes are on the crystal's structure and ground state.", "In our tests on oxides, the gap in r²SCAN with a U missed measured ones by 0.5 eV on average, and was about as often too wide as too narrow.", "r²SCAN+U+rVV10 can choose the wrong magnetic order, or give one to a crystal that really has none."], "caution": "The crystal's structure or ground state is in some doubt; see the notes after the results.", "values": {"is_altermagnet": false, "largest_spin_moment_within_a_sphere_μB": 2.62}, "structure": {"cell": {"a": 7.059, "b": 8.263, "c": 8.633, "alpha": 88.79, "beta": 94.66, "gamma": 108.99}, "sites": [["N", "2i", 0.05, 0.1906, 0.1373], ["H", "2i", 0.0414, 0.0126, 0.708], ["H", "2i", 0.0381, 0.1628, 0.8995], ["H", "2i", 0.077, 0.3936, 0.6273], ["H", "2i", 0.1415, 0.4438, 0.2147], ["H", "2i", 0.1555, 0.4193, 0.0145], ["H", "2i", 0.2246, 0.067, 0.273], ["H", "2i", 0.2285, 0.0957, 0.0038], ["H", "2i", 0.2491, 0.4245, 0.7621], ["H", "2i", 0.2674, 0.8021, 0.0589], ["H", "2i", 0.2949, 0.6929, 0.3863], ["H", "2i", 0.3711, 0.0306, 0.581], ["H", "2i", 0.4078, 0.7137, 0.1505], ["H", "2i", 0.4937, 0.6913, 0.4731], ["H", "2i", 0.5042, 0.0366, 0.7366], ["Co", "2i", 0.2544, 0.7158, 0.6927], ["C", "2i", 0.0722, 0.0914, -0.0006], ["C", "2i", 0.0902, 0.1012, 0.2842], ["C", "2i", 0.1146, 0.2027, 0.4336], ["C", "2i", 0.1891, 0.3729, 0.1294], ["C", "2i", 0.4144, 0.4055, 0.1589], ["O", "2i", 0.0053, 0.7159, 0.5466], ["O", "2i", 0.1264, 0.4536, 0.7276], ["O", "2i", 0.1467, 0.805, 0.8745], ["O", "2i", 0.2463, 0.1909, 0.5347], ["O", "2i", 0.337, 0.7976, 0.1615], ["O", "2i", 0.3479, 0.6467, 0.478], ["O", "2i", 0.4304, 0.9612, 0.6488], ["O", "2i", 0.4802, 0.2819, 0.1752], ["O", "2i", 0.4813, 0.4387, 0.833]], "relaxed_in": "r²SCAN+U+rVV10 (U = 2.3 eV on Co)", "starting_structure": "a measured one from the Crystallography Open Database"}, "ground_state": {"method": "r²SCAN+U+rVV10", "program": "dft", "energy_above_hull_meV_per_atom": 164, "magnetic_order": "antiferromagnetic", "kind_of_order_is_decided_in_this_method": false}, "notes_on_the_results": {"notes": ["In the calculated order, spins are opposed in all of the Co–Co pairs at 5.19 Å and in all at 5.98 Å. The real crystal's pattern can be another.", "It isn't an altermagnet, since an inversion takes one spin's atoms to the other's, which makes the two spins' bands the same at every k-point. None of the orders that were searched is one.", "The remaining notes are on the crystal's structure and ground state.", "The lowest calculated mixture of competing phases rests on the fitted energy of Co, with which that metal's compounds are usually off by 0.1 eV for each of its atoms, and seldom by over 0.3. Alloys and other metal-rich compounds of Co are left out in r²SCAN+U+rVV10, and one of them might lower the mixture.", "The magnetic order is undecided, since the lowest states are too close to rank with confidence."]}}